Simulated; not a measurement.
{"formula": "ScWN3", "space_group": "R3c", "property": "spin–orbit splittings at the band edges", "method": {"name": "r²SCAN with spin–orbit coupling", "program": "dft", "known_error": "In our tests on 11 semiconductors with no atom heavier than tellurium, r²SCAN's split-off energies were typically 5% under the measured ones (in Carrier and Wei, arXiv:cond-mat/0403409), while its gaps are usually too narrow, and its spin splittings have had only one test against measurement (Sakano et al., arXiv:1205.3005)."}, "notes": ["The bands, and so the gap, were made self-consistent with spin–orbit coupling, with no atom moved.", "Coordinates of k are in the reciprocal axes of the conventional cell.", "The remaining notes are on the crystal's structure and ground state.", "The gap in r²SCAN is typically 20 to 30% too narrow, by our tests.", "With spin–orbit coupling a gap in r²SCAN is usually too narrow, so it needn't be nearer the real one than the gap without."], "structure": {"cell": {"a": 5.318, "c": 14.16}, "sites": [["Sc", "6a", 0, 0, 0], ["W", "6a", 0, 0, 0.2207], ["N", "18b", 0.0545, 0.3402, 0.2782]], "relaxed_in": "r²SCAN", "starting_structure": "a calculated one from the Alexandria database"}, "values": {"r²SCAN_gap_without_the_coupling_eV": 1.81, "r²SCAN_gap_with_the_coupling_eV": 1.7, "valence_top_at": "near k = (0.36, 0.36, 0)", "conduction_bottom_at": "near k = (0.31, 0.31, 0)", "valence_spin_splitting_meV": 35, "conduction_spin_splitting_meV": 180}, "ground_state": {"method": "r²SCAN", "program": "dft", "energy_above_hull_meV_per_atom": 49, "magnetic_order": "none"}, "notes_on_the_results": {"notes": ["Without the coupling, neither edge is a threefold level that lies clear of the other bands, so no split-off energy is given.", "Spins at the valence edge: the band's two branches lie 35 meV apart. The edge is a valley away from the k-points at which time reversal makes them meet, so it has no linear coefficient.", "Spins at the conduction edge: the band's two branches lie 176 meV apart. The edge is a valley away from the k-points at which time reversal makes them meet, so it has no linear coefficient. Of such points the band comes nearest to the edge at the zone-boundary point k = (0.5, 0, 0.5), 301 meV higher, near which its branches part by 2αk, with α of 1.09 eV Å along [2 1 −1], 0.11 roughly along [3 1 1], and next to nothing at right angles to both."]}, "run_times": {"this_property": ["r²SCAN+SOC single point with band energies (10 atoms, 108 k-points, with a search for the band edges over many further k-points): 14 s on 16 vCPUs (AMD EPYC)."]}}